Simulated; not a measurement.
{"formula": "Ba2RuIrO6", "space_group": "R-3m", "property": "refractive index and optical absorption", "method": {"name": "r²SCAN by independent particles, moved to HSE06's gap, without excitons, local fields, phonons or spin–orbit coupling", "program": "dft", "known_error": "We have no test on magnets, and in our tests on 54 other crystals with direct gaps over 1.2 eV, it missed the refractive index measured below the gap by 3% on average."}, "notes": ["Spin–orbit coupling, which is left out, may change the gap and this spectrum.", "The onsets share the error of HSE06's gap. In our one test on a magnet of a 4d or 5d metal HSE06's gap was about 2 eV wider than the measured one, and in 44 magnetic insulators of 3d metals it missed by 0.7 eV on average.", "Coordinates of k are in the reciprocal axes of the conventional cell.", "The remaining notes are on the crystal's structure and ground state.", "The magnetic orders were compared without spin–orbit coupling, which is strong on Ru, and can change which is lowest.", "r²SCAN can choose the wrong magnetic order, or give one to a crystal that really has none."], "caution": "Some of these results are doubtful; see the notes after them.", "values": {"refractive_index_at_long_wavelengths": 3.42, "electronic_permittivity": 11.7, "refractive_index_at_589_nm": 1.42, "refractive_index_at_589_nm_by_polarisation": {"across c": 0.95, "along c": 2.06}, "birefringence_at_long_wavelengths": 0.395, "birefringence_at_589_nm": 1.114, "abbe_number": null, "onset_of_direct_absorption_at_1_per_μm_eV": 1.3, "onset_above_band_gap_eV": 0.02, "onset_of_direct_absorption_at_10_per_μm_eV": 1.33, "direct_absorption_at_589_nm_per_μm": 40, "efficiency_of_an_ideal_solar_cell_0.5_μm_thick_by_direct_absorption_percent": 32.5}, "structure": {"cell": {"a": 5.745, "c": 28.888}, "sites": [["Ba", "6c", 0, 0, 0.1252], ["Ba", "6c", 0, 0, 0.2887], ["Ru", "6c", 0, 0, 0.4097], ["Ir", "3a", 0, 0, 0], ["Ir", "3b", 0, 0, 0.5], ["O", "18h", 0.1544, 0.8456, 0.4539], ["O", "18h", 0.1648, 0.8352, 0.0401]], "relaxed_in": "r²SCAN", "starting_structure": "a calculated one from the Alexandria database"}, "ground_state": {"method": "r²SCAN", "program": "dft", "energy_above_hull_meV_per_atom": 7, "magnetic_order": "antiferromagnetic", "kind_of_order_is_decided_in_this_method": false}, "notes_on_the_results": {"notes": ["Every transition is moved up by 0.67 eV, which makes the least direct gap 1.30 eV, as in HSE06. That is also its band gap, to within 0.02 eV.", "The transition across r²SCAN's least direct gap, at a point near k = (0.31, 0.32, 0.93), is weak: its Kane energy 2|p|²/m is 0.04 eV, as a mean over polarisations (0.01 across c and 0.09 along c). No transition at that point up to 3.0 eV higher has a mean Kane energy of 1 eV. But absorption is strong just above that gap, so the transition across the least direct gap doesn't describe the edge.", "Up to 8 eV, the mean ε₂, smoothed, has peaks of 26 at 1.5 eV, 3.7 at 4.2 eV, 4.4 at 4.9 eV and 7.6 at 6.9 eV.", "Light of 589 nm lies above the direct gap, so the index there is the real part of a complex one, which we haven't tested and which can change fast with the wavelength. The mean index doesn't rise from 656 nm to 486, where it is 1.52 and 1.40, so it has no Abbe number.", "Sunlight (AM1.5G) offers 36.3 mA/cm² above the band gap of 1.28 eV, of which a film 500 nm thick on a mirror, with no reflection at its front, absorbs 35.8. With only the radiative loss of a perfect absorber with that gap, a film's efficiency would be 32.5%. That is as uncertain as the absorption near the edge.", "The shift exceeds the gap that it corrects, so the strength of the absorption near the edge is uncertain. Where that absorption is strong, the index is uncertain too, even at long wavelengths. In a magnet one shift for all transitions is crude, and those within an ion's own shell, which colour many such crystals, are missing. If p, d or f levels of Ir form a band edge, spin–orbit coupling mixes them, which can brighten a weak or forbidden transition, though not one that parity forbids.", "HSE06 can hold up moments and open a false gap in a compound of a 4d or 5d metal that is really a metal, as many ruthenates and molybdates are.", "The remaining notes are on the crystal's structure and ground state.", "The magnetic order is undecided, since a last start reached a state below the one that is given, and no other orders were tried there.", "Relaxed from bonds that are long and short in turn from ion to ion, which the starting structure's symmetry forbids, the crystal reaches a state with opposed spins that lies 23 meV per Ru below the state that is given, with a gap of about 0.6 eV. That shifts atoms by up to 0.30 Å, and the gain includes any tilts or other moves that come with it. So it would distort, and the values are the undistorted crystal's.", "Without a U, the gap in r²SCAN of a compound with moments on an open d shell can be several times too narrow."]}, "run_times": {"this_property": ["HSE06 single point with band energies (20 atoms, 32 k-points, bands at 2 k-points, spin-polarised): 2.0 min on 16 vCPUs (AMD EPYC).", "r²SCAN single point with independent-particle optics, 2 runs (20 atoms, 200 k-points, spin-polarised): 54 s (1 k-point for the optics, 66 empty bands) and 13 min (100 empty bands) on 16 vCPUs (AMD EPYC).", "Together these used 4.3 vCPU-hours."]}}